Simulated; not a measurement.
{"fragment": "CH2CHCH2", "formula": "C3H5", "covered_by": "Si*, 24 in the cell, or 15.3 a nm²", "face": "IrSi(011)", "about": "Part of a network of reactions for the thermal atomic layer deposition of IrSi on itself. The slab was cut from the crystal at rev-vdW-DF2's lattice (a = 5.556, b = 3.295, c = 6.265 Å), and is 7.4 Å thick, with its lowest 50% of atoms held and Si outermost. In rev-vdW-DF2 it had the lowest surface energy, by only 1 to 3%, of 38 endings of 9 low-index faces that aren't polar, each in its smallest cell, at chemical potentials midway between those of the film's equilibria with its two neighbouring solids. In rev-vdW-DF2's tests of this slab with Cl, CO and an adatom, a finer k-mesh than the energies' moved an energy of adsorption by up to 0.03 eV (1.6%), and more held layers by 0.07 eV (4.1%), where the percentages are of those energies' mean size.", "method": "Plane-wave PAW DFT in our DFT code. rev-vdW-DF2 made the structures and vibrations, from starts that learned potentials proposed, and r²SCAN+rVV10, optB88-vdW and RPBE are single points on those structures. optB88-vdW is close kin to rev-vdW-DF2, so their agreement shows little. RPBE has no dispersion, so it binds large fragments too weakly, to the slab and to each other. A star marks what is adsorbed. Energies are electronic, with no zero-point energy unless they say so. PET-MAD ran with D3 dispersion. The slab is Ir48Si48, with its lowest 48 atoms held, in a cell of 1.57 nm² by 25 Å, with a dipole correction. Its k-mesh is 2×2 shifted for structures and 2×2 shifted for energies, which are extrapolated from a Gaussian smearing of 0.2 eV. Each energy had a search for lower electronic states. rev-vdW-DF2's also tested for a magnet, and the other methods have spin only where it found one. In a bond or a structure the slab's atoms are marked (s) and the layer's (l), and z is from the slab's highest atom under the layer alone. Atoms count as bonded within 1.22 times the sum of their covalent radii plus 0.1 Å, and hollows of different stacking aren't told apart. Wavenumbers are with the slab held still, so by the reduced mass the stretch of a bond to one of its atoms is too low, by up to about half where that atom is much the lighter. The layer is held still too, so the stretch of a heavy atom's bond to one of its light atoms can be several times too low. The layer serves as the surface. Its atoms stay near their places in the lowest arrangement found in which all touch the slab, and none of the slab's moves by over about 1.8 Å. Each energy is taken against that layer alone. Whatever the equation names is added to the whole layer. Whether such a layer would form, or last at a process's temperature, isn't tested here.", "the_layer_alone_in_rev-vdW-DF2": {"copies_by_their_bonds": {"Si to 2 Ir and 1 Si": 7, "Si to 1 Si": 7, "Si to 1 Ir and 1 Si": 6, "Si to 1 Ir and 2 Si": 3, "Si to 2 Ir": 1}, "contacts_of_bonding_length_between_copies": {"Si–Si": 36}}, "known_errors": ["Against 9 binding energies of H, O and small molecules on Ru, Rh and Ir, derived from measurements, the mean absolute error was 0.33 eV (29% of the mean size) in rev-vdW-DF2, 0.49 (43%) in r²SCAN+rVV10, 0.33 (29%) in optB88-vdW and 0.29 (25%) in RPBE. In rev-vdW-DF2, all of them were too strong. RPBE's error is mostly that of NH₃ and two alkanes, which it binds too weakly or not at all. In rev-vdW-DF2, 7 differences between them of over 0.2 eV (0.61 on average) were 25% off, and 100% had the right sign. So rev-vdW-DF2 missed our pass mark (0.2 eV and 25%, with differences under 50% off and 85% right in sign). Trends between faces are barely tested. No measured case had a halogen, a precursor or a large ligand, or was on Mo or a compound.", "That check is of clean faces. Among spectators only two values were checked, water's binding among O on Ru and CO's barrier to burning among O on Rh (with 0.44 of a layer, against the measured 0.5), and the mean absolute error was 0.18 eV (20% of the mean size) in rev-vdW-DF2, 0.33 (37%) in r²SCAN+rVV10, 0.18 (21%) in optB88-vdW and 0.27 (30%) in RPBE. These are too few for a pass.", "A lower arrangement may exist. A fragment that is no step's reactant has seldom had such a start.", "Of 161 random states and tops on covered faces, a search twice as long from another seed found one lower by over 0.1 eV for 29 (18%), by 1.12 eV at most, and only a higher one for 25. It found one for 1 of the 2 that had none.", "In 14 random cases with no spin in the narrower cells, VASP's r²SCAN+rVV10 gave the saddles' heights over their two ends within 0.008 eV of this program's on average (1.0% of their mean size), and 0.04 eV at worst."], "search": "The learned potential PET-MAD relaxed 112 starts, and then 64 changes to the lowest. Another learned potential relaxed the lowest again, with more starts. DFT relaxed 3 of the proposed structures.", "reaction": "3 CH4(g) → CH2CHCH2* + 3.5 H2(g)", "its_energy_eV": {"covered": {"rev-vdW-DF2": 1.82, "r²SCAN+rVV10": 1.94, "optB88-vdW": 1.72, "RPBE": 2.83, "range": "1.11 eV, 53% of their mean size (0.22 eV without RPBE)", "signs": "agree"}, "clean": {"rev-vdW-DF2": 1.86, "r²SCAN+rVV10": 1.91, "optB88-vdW": 1.93, "RPBE": 2.93}}, "rise_from_the_clean_face_eV": {"rev-vdW-DF2": -0.04, "r²SCAN+rVV10": 0.03, "optB88-vdW": -0.22, "RPBE": -0.09, "range": "0.25 eV, of values near zero (0.25 eV without RPBE)", "signs": "too near zero to tell"}, "in_rev-vdW-DF2": {"bonded": "C to 1 Si (×3)", "bonded_on_the_clean_face": "C to 1 Si (×2); C to 1 Ir", "bonds_to_the_slab_Å": {"C1–Si(l)": [1.94], "C4–Si(l)": [1.95], "C6–Si(l)": [1.96]}, "own_bonds_Å": {"C1–H2": 1.1, "C1–H3": 1.1, "C1–C4": 1.57, "C4–H5": 1.1, "C4–C6": 1.57, "C6–H7": 1.1, "C6–H8": 1.1}, "bader_charge_e": -1.74, "bader_charges_e": {"C1": -0.65, "H2": 0.02, "H3": 0.02, "C4": -0.57, "H5": 0.01, "C6": -0.6, "H7": 0.01, "H8": 0.02}, "work_function_eV": {"the_layer_alone": 4.74, "with_it": 4.44}, "structure_Å": "C1 0.00 0.00 3.80; H2 -0.38 -0.96 4.19; H3 0.75 0.34 4.53; C4 -1.17 1.05 3.71; H5 -0.94 1.86 4.42; C6 -2.59 0.49 4.08; H7 -2.61 -0.61 4.02; H8 -2.87 0.77 5.11; Si(l) 0.99 -0.44 2.19; Si(l) -1.22 1.88 1.96; Si(l) -3.87 1.17 2.77"}, "doubts": ["Some of these results are doubtful; see the notes after them."], "notes_on_the_results": {"doubts": ["CH2CHCH2* moves an atom of the slab or the layer by 0.96 Å, so it doesn't simply lie on the face as that was cut.", "In rev-vdW-DF2 1 of 3 starts of CH2CHCH2* didn't stay as they were. The lowest of those moved an atom of the surface by 1.9 Å, 0.96 eV above the given state.", "The layer itself may not last. In rev-vdW-DF2 a structure of it in which a copy rose out of contact with the slab lay 0.23 eV lower, and was set aside."]}, "run_times": ["a search for a fragment's layers with the learned potential PET-MAD (132 atoms): 5,184 s on 16 vCPUs (AMD EPYC).", "anneals by molecular dynamics, and relaxations with a learned potential, and not DFT (120 atoms): 86 s on one shared H100.", "relaxations with a learned potential, and not DFT, 2 runs (120 to 128 atoms): 2 to 38 s each on one shared H100.", "rev-vdW-DF2 relaxation of a slab in our DFT code, 8 runs (120 to 128 atoms): 141 to 552 s each on 16 vCPUs (AMD EPYC, Intel Xeon).", "rev-vdW-DF2 single point on a slab in our DFT code, with a search for lower electronic states, 4 runs (120 to 128 atoms): 84 to 463 s each on 16 vCPUs (AMD EPYC, Intel Xeon).", "a search for a fragment's poses with the learned potential PET-MAD (128 atoms): 631 s on 16 vCPUs (AMD EPYC).", "r²SCAN+rVV10 single point on a slab in our DFT code, with a search for lower electronic states, 2 runs (120 to 128 atoms): 182 to 218 s each on 16 vCPUs (AMD EPYC, Intel Xeon).", "optB88-vdW single point on a slab in our DFT code, with a search for lower electronic states, 2 runs (120 to 128 atoms): 53 to 68 s each on 16 vCPUs (AMD EPYC, Intel Xeon).", "RPBE single point on a slab in our DFT code, with a search for lower electronic states, 2 runs (120 to 128 atoms): 87 to 92 s each on 16 vCPUs (Intel Xeon).", "rev-vdW-DF2 force constants of an adsorbate by finite differences in our DFT code, 2 runs (128 atoms): 630 to 686 s each on 16 vCPUs (AMD EPYC)."]}